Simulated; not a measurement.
{"formula": "Ni3SnSe2S2", "space_group": "C2", "property": "Bader charges", "method": {"name": "r²SCAN, with Bader's analysis of the density", "program": "our DFT code", "known_error": "In our tests on over 100 crystals, our DFT code's and VASP's mean charges of an element differed by 0.01 e in the median, and by about 0.3 e at most, in perchlorates, where our DFT code's match a calculation with all the electrons."}, "notes": ["A Bader charge is not an oxidation state: in a salt it's usually smaller, and in an alloy it also counts how the atoms share the space.", "Our own script averages the atoms' charges, and gives any maximum of the density on a bond between two like atoms of a non-metal or metalloid to those atoms.", "Electrons between the atoms, as in an electride, count as an atom's unless the density has a maximum there.", "The values leave out spin–orbit coupling.", "The remaining notes are on the crystal's structure and ground state.", "Without a U, r²SCAN can turn an insulating sulfide or selenide with moments into a metal, as r²SCAN did GaV₄S₈ in our tests, though most such metals had no gap in HSE06 either.", "r²SCAN can give a metal moments that are too large, or that the real one lacks, and can choose the wrong order."], "caution": "The crystal's structure or ground state is in some doubt; see the notes after the results.", "structure": {"cell": {"a": 12.119, "b": 5.326, "c": 5.614, "beta": 119.75}, "sites": [["Ni", "2a", 0, 0, 0], ["Ni", "4c", 0.2335, 0.4208, 0.2124], ["Sn", "2b", 0, 0.4384, 0.5], ["Se", "4c", 0.1361, 0.7161, 0.3598], ["S", "4c", 0.1357, 0.1453, 0.881]], "relaxed_in": "r²SCAN", "starting_structure": "a calculated one from the Open Quantum Materials Database"}, "values": {"mean_charges_e": {"Ni": 0.53, "Sn": 1.25, "Se": -0.59, "S": -0.82}, "mean_basin_volumes_Å3": {"Ni": 13.6, "Sn": 20.5, "Se": 25.6, "S": 22.4}}, "ground_state": {"method": "r²SCAN", "program": "our DFT code", "energy_above_hull_meV_per_atom": 109, "magnetic_order": "antiferromagnetic"}, "notes_on_the_results": {"notes": ["The remaining notes are on the crystal's structure and ground state.", "In its magnetic order, a distortion strains the crystal by up to 0.6% and shifts atoms by up to 0.01 Å, which is averaged out in the structure that is given."]}, "run_times": {"this_property": ["Our DFT code, r²SCAN single point with Bader charges (16 atoms, 300 k-points, spin-polarised): 3.4 min on 16 vCPUs (AMD EPYC)."]}}